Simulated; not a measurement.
{"formula": "Ag3CuPd3O8", "space_group": "C2/m", "property": "magnetic ground state among collinear orders", "method": {"name": "r²SCAN+U (U = 3 eV on Cu)", "program": "dft", "known_error": "It can choose the wrong order, or give one to a crystal that really has none, and on three antiferromagnets of divalent Cu in our tests, r²SCAN with a U made the strongest coupling 1.3 to 1.9 times the measured one. Its competing phases and elements may have used one too. Put on one zero, their energies agreed within 0.13 meV per atom in nine of ten, but about one magnetic run in fifty ended in another state."}, "notes": ["The moments are spins alone, and a site's is that within a sphere whose radius is about 0.4 of its atom's shortest bond.", "A label such as Pd1 counts that element's sites, in the structure's order."], "caution": "Some of these results are doubtful; see the notes after them.", "values": {"magnetic_order": "antiferromagnetic", "kind_of_order_is_decided_in_this_method": true, "net_moment_μB_per_formula_unit": 0.0, "site_moments_μB": {"Cu": [0.69, -0.69], "Pd1": [0.08, -0.08], "Pd2": [0.19, -0.19], "O1": [0.07, -0.07], "O2": [0.09, -0.09]}, "list_of_orders": [{"order": "the ground state's order (spins opposed in none of the Cu–Cu pairs at 6.11 Å and all at 7.11 Å)", "energy_meV_per_magnetic_atom": -7.7}, {"order": "spins opposed in all of the Cu–Cu pairs at 6.11 Å and all at 7.11 Å", "energy_meV_per_magnetic_atom": -2.1}, {"order": "parallel spins", "energy_meV_per_magnetic_atom": 0}, {"order": "spins opposed in half of the Cu–Cu pairs at 6.11 Å and none at 7.11 Å", "energy_meV_per_magnetic_atom": 1.6}]}, "structure": {"cell": {"a": 10.499, "b": 6.263, "c": 7.089, "beta": 118.18}, "sites": [["Ag", "2a", 0, 0, 0], ["Ag", "4e", 0.25, 0.25, 0], ["Cu", "2d", 0, 0.5, 0.5], ["Pd", "2c", 0, 0, 0.5], ["Pd", "4f", 0.25, 0.25, 0.5], ["O", "4i", 0.1118, 0, 0.3315], ["O", "4i", 0.382, 0, 0.6428], ["O", "8j", 0.1394, 0.2324, 0.6686]], "relaxed_in": "r²SCAN+U (U = 3 eV on Cu)", "starting_structure": "a calculated one from the Alexandria database"}, "ground_state": {"method": "r²SCAN+U", "program": "dft", "energy_above_hull_meV_per_atom": 45}, "notes_on_the_results": {"notes": ["By their coarse meshes of k-points, the list's energies can be several meV off.", "Spins are parallel out to 6.26 Å, and opposed in all of the Cu–Cu pairs at 7.09 Å and in all at 7.24 Å. The spins form alternating (001) layers, 6.2 Å apart. With its spins parallel, the net moment is 1.77 μB per formula unit, which counts the spin outside the spheres too.", "This is the lowest state found from 16 collinear starts. The list's distances and energies, per Cu, are from rougher runs with fewer k-points, on the structure relaxed from parallel spins. With the two compared states relaxed and with the full k-points, this state lies 5.1 meV per Cu below parallel spins. The list leaves out the state without moments, which lies at +560.", "The electrons with a U may settle in several states, and this is the lowest that a search found in this cell.", "The crystal comes out as a metal with its U, which suits insulators: a U favours moments, and an order of charges or orbitals that would open a gap can be missed."]}}